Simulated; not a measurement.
{"step": "SiHI2* → SiI2* + H*", "face": "Cu(111)", "about": "Part of a network of reactions for the thermal atomic layer deposition of Cu on itself. The slab was cut from the crystal at rev-vdW-DF2's lattice (a = 3.608 Å), and is 6.2 Å thick, with its lowest 50% of atoms held. In rev-vdW-DF2's tests of this slab with Cl, CO and an adatom, a finer k-mesh than the energies' moved an energy of adsorption by up to 0.02 eV (1.4%), a wider cell (where the site was the same) by 0.03 eV (2.2%), and more held layers by 0.04 eV (3.0%), where the percentages are of those energies' mean size.", "method": "Plane-wave PAW DFT in our DFT code. rev-vdW-DF2 made the structures and vibrations, from starts that learned potentials proposed, and r²SCAN+rVV10, optB88-vdW and RPBE are single points on those structures. optB88-vdW is close kin to rev-vdW-DF2, so their agreement shows little, and RPBE has no dispersion, so it binds large fragments too weakly. A star marks what is adsorbed. Each fragment is alone in its cell on a clean face, where a film that grows is crowded and rough. Energies are electronic, with no zero-point energy unless they say so. The slab is Cu64, with its lowest 32 atoms held, in a cell of 0.90 nm² by 22.5 Å, with a dipole correction. Its k-mesh is 2×2 shifted for structures and 4×4 shifted for energies, which are extrapolated from a Gaussian smearing of 0.2 eV. Each energy had a search for lower electronic states. rev-vdW-DF2's also tested for a magnet, and the other methods have spin only where it found one. Wavenumbers are with the slab held still, so by the reduced mass the stretch of a bond to one of its atoms is too low, by up to about half where that atom is much the lighter. Reactants and products are each at their lowest found, and apart, from runs that aren't among those timed here. Atoms count as bonded within 1.22 times the sum of their covalent radii plus 0.1 Å, and hollows of different stacking aren't told apart.", "search": "The learned potential PET-MAD began 36 scans and 80 guesses with the bonds half made, and refined the lowest, which it also tried at 24 other places. Another learned potential climbed from 32 copies of the lowest tops. DFT tried 1 of the lowest paths, and a lower one may exist. Moves between sites and conformers are taken to be faster than the step. One calculator jumped between all these structures, which is the likely cause of any warning on its trajectory's energy.", "known_errors": ["Against 15 barriers of small molecules on Ru, Rh, Ir and NiAl, derived from measurements (three are those of functionals that match molecular beams, one of them RPBE), the mean absolute error was 0.41 eV (46% of the mean size) in rev-vdW-DF2, 0.50 (55%) in r²SCAN+rVV10, 0.35 (39%) in optB88-vdW and 0.16 (18%) in RPBE. On average rev-vdW-DF2 put the 7 from the gas 0.56 eV (77%) too low, the 5 splittings on the surface 0.29 eV (31%) too low and the 3 recombinations 0.28 eV (22%) too high. In rev-vdW-DF2, 29 differences between them of over 0.2 eV (0.87 on average) were 58% off, and 86% had the right sign. So rev-vdW-DF2 missed our pass mark (0.2 eV and 25%, with differences under 50% off and 85% right in sign). RPBE met it. Trends between faces are barely tested. No measured case had a halogen, a precursor or a large ligand, or was on Mo or a silicide.", "A random 162 steps were searched again on PET-MAD alone, about three times as hard and from another seed. In rev-vdW-DF2 its top was over 0.1 eV lower (about 14% of a typical barrier) in 24, and that much higher in 11. Only 10 of the lower ones were converged saddles that lead to the products, and those were at most 0.5 eV lower.", "As a test of the program alone, VASP made r²SCAN+rVV10 single points on the same structures for 1099 steps of smaller fragments without spin. Its barriers differed from our DFT code's by a mean 0.004 eV (0.6% of their mean size), and by at most 0.03."], "outcome": "On the lowest proposed path DFT couldn't converge this step's saddle, so the barrier is only an estimate, which may be too high or too low. The top is no stationary point: DFT relaxed it with its reacting coordinates held where PET-MAD's path was highest, and with springs on any other bond within the adsorbate that was about to part. ", "in_rev-vdW-DF2": {"apart": {"H*": "H to 3 Cu", "SiI2*": "I to 1 Cu; Si to 3 Cu"}, "at_the_top": {"bonds_to_the_slab_Å": {"I1–Cu(s)": [2.67, 2.73, 2.97], "Si2–Cu(s)": [2.27, 2.59, 2.61], "H3–Cu(s)": [1.75, 1.78, 1.8], "I4–Cu(s)": [2.67, 2.73, 2.96]}, "own_bonds_Å": {"I1–Si2": 3.0, "Si2–I4": 3.0}, "bader_charge_e": -0.35, "bader_charges_e": {"I1": -0.26, "Si2": 0.43, "H3": -0.26, "I4": -0.26}, "work_function_eV": {"clean": 5.02, "with_it": 4.71}, "d_band_centre_of_the_bonded_atoms_when_clean_eV": -2.44, "largest_move_of_a_slab_atom_Å": 0.12, "wavenumbers_cm-1": "13 33 39 66 68 97 116 120 258 491 755 996", "structure_Å": "I1 0.00 0.00 2.37; Si2 2.94 -0.45 1.95; H3 2.94 1.64 1.08; I4 5.87 0.00 2.37; Cu(s) -0.88 0.89 0.01; Cu(s) 0.40 -1.38 0.05; Cu(s) 1.70 0.88 0.10; Cu(s) 2.95 -1.47 -0.08; Cu(s) 4.20 0.88 0.09; Cu(s) 2.96 3.10 0.04; Cu(s) 6.78 0.88 0.01; Cu(s) 5.50 -1.38 0.05"}}, "notes": ["SiHI2* has no energy, as it relaxed to SiHI* + I*."], "run_times": ["a search for a fragment's poses with the learned potential PET-MAD (68 atoms): 662 s on 16 vCPUs (Intel Xeon).", "a search for a step's saddles with the learned potential PET-MAD (68 atoms): 1,811 s on 16 vCPUs (Intel Xeon).", "rev-vdW-DF2 search for a saddle and its ends in our DFT code, with the learned potential PET-MAD choosing the steps (68 atoms): 583 s on 16 vCPUs (AMD EPYC).", "rev-vdW-DF2 relaxation of a slab in our DFT code (64 atoms): 33 s on 16 vCPUs (AMD EPYC).", "rev-vdW-DF2 single point on a slab in our DFT code, with a search for lower electronic states, 3 runs (64 to 68 atoms): 61 to 339 s each on 16 vCPUs (AMD EPYC, Intel Xeon).", "r²SCAN+rVV10 single point on a slab in our DFT code, with a search for lower electronic states, 2 runs (64 to 68 atoms): 156 to 223 s each on 16 vCPUs (AMD EPYC).", "optB88-vdW single point on a slab in our DFT code, with a search for lower electronic states, 2 runs (64 to 68 atoms): 51 to 293 s each on 16 vCPUs (AMD EPYC, Intel Xeon).", "RPBE single point on a slab in our DFT code, with a search for lower electronic states, 2 runs (64 to 68 atoms): 42 to 59 s each on 16 vCPUs (AMD EPYC).", "searches for saddles and their ends with a learned potential, and not DFT (68 atoms): 15 s on one shared H100.", "rev-vdW-DF2 force constants of an adsorbate by finite differences in our DFT code (68 atoms): 466 s on 16 vCPUs (Intel Xeon)."]}